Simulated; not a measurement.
{"material": "amorphous SiO₂/largely crystalline HfO₂ with an oxide layer of 75% Mg and 25% Sc", "family": "dipole layers between amorphous silica and largely crystalline hafnia", "design": {"dopant": "Mg", "codopant": "Sc", "share": 25}, "added_cations_1e14_per_cm2": {"Mg": 5.44, "Sc": 1.81}, "method": "Learned potentials made this structure. NEP89 quenched the two films, and PET-MAD relaxed them, and then, with every mass set to 25 u, melted the middle of the stack at 5000 K, held it at 3200 K for 4.5 ps, cooled it to 1400 K in 9 ps and then to 100 K, and relaxed it. r²SCAN at 500 eV (PAW, Γ point, dipole correction) then relaxed it for up to 12 steps, towards 0.12 eV/Å. Atoms tagged 0 stayed where the potentials put them, and those tagged 2 moved as one body. The undoped stacks' and crystalline oxides' values were calculated beforehand in the DFT code, with the same PAW files. A threshold shift is the vacuum step of a blank, which is the same stack with a layer of HfO₂, less this stack's.", "check_against_measurements": "This method missed its check: for six elements, differences between mean shifts were 0.32 V off, where 0.25 was allowed and predicting no change gives 0.44. That supports a large change's direction, and not its size. The other quantities are unchecked. Measured with Sc alone, in other stacks: −0.05 V for a whole film of its oxide, with fixed charge taken out (Adachi et al., ECS Transactions 11(4), 157, 2007).", "limits": "There is no silicon channel, gate metal or fixed charge, and the layer was put at the interface by hand. The potentials have no explicit long-range electrostatics. PET-MAD's energies favour large dipoles more than r²SCAN's do, so it probably exaggerates differences between layers. The slab's free faces can set its gap. The melt's height is fixed by an assumed volume for each oxide, which the added thickness mostly repeats.", "note": "This is one small glass. Its step scatters from glass to glass by 0.6 to 1.2 V, depending on the layer, so only the mean of many is a prediction. A state's shares are as the DFT code divides it among the atoms, and another division would give other shares.", "zero_of_the_shifts": "The blank only adds HfO₂ to HfO₂, which should shift nothing, yet its vacuum step lies 0.26 ± 0.05 V from that of the stack with no layer, for an unknown cause. So the zero of these shifts is unsure by about that much, and those from the blank were mostly more negative than the measured ones.", "threshold_shift_of_all_cells_V": {"mean": -0.385, "standard_error": 0.079, "cells": 128, "mean_from_the_stack_with_no_layer": -0.121}, "r2SCAN": {"vacuum_step_hafnia_less_silica_eV": -0.043, "slab_gap_eV": 4.0, "highest_filled_state_shares": {"O": 0.94, "Si": 0.0, "Hf": 0.04, "Sc": 0.0, "Mg": 0.01}, "lowest_empty_state_shares": {"O": 0.65, "Si": 0.23, "Hf": 0.05, "Sc": 0.03, "Mg": 0.05}, "threshold_shift_V": -1.748, "largest_force_left_eV_per_angstrom": 0.097, "dopants": {"Mg": {"effective_coordination_number": 4.05, "oxygen_bond_angstrom": 2.015, "share_of_its_oxygens_on_Si": 0.35, "share_of_its_oxygens_on_Hf": 0.8}, "Sc": {"effective_coordination_number": 4.9, "oxygen_bond_angstrom": 2.075, "share_of_its_oxygens_on_Si": 0.38, "share_of_its_oxygens_on_Hf": 0.5}}, "Si_O_Si_bridges": 42, "oxygens_on_one_Si": 12, "O_O_bonds": 0}, "structure_from_the_learned_potentials": {"cell_angstrom": [10.5, 10.5, 28.0], "elements": "O O Si O Si O Si O O O O Si O Si O O Si O O O O O O Si O O O O Si O O O Si Si Si O O Si O O Si O Si O O Si Si O O Si O Si Si O Si Si O O O O O O O O O O O Si O O Si Si Hf O O Hf O Hf Hf O O O O O O Hf O Hf O O O O O Hf Hf O Hf Hf O O Hf Hf O O Hf Hf Hf O O Hf O Hf O O O O O O Hf Hf O O O Hf O Hf O O O O O O O O O O O O Hf O O O Hf Hf Sc O O Mg O Mg Mg Mg O O O O O Mg Mg O Sc", "tags": "11100011000100101010111111001111011110100100110001010000101110011011010122222211221222221121222212211121121121211122221212121121112111112112112111111111111111111", "positions_angstrom": [[7.505, 3.009, 10.162], [3.818, 5.324, 14.149], [1.746, 5.806, 10.558], [10.055, 2.446, 8.878], [4.059, 4.326, 5.928], [10.076, 6.903, 7.719], [3.416, 6.463, 13.079], [9.967, 6.437, 17.125], [9.13, 8.247, 5.841], [6.52, 6.773, 7.682], [8.006, 0.011, 5.773], [5.254, 9.465, 10.699], [5.602, 4.932, 5.862], [1.937, 6.441, 5.62], [1.326, 7.11, 9.649], [5.473, 0.71, 6.51], [6.036, 5.761, 11.751], [7.048, 4.171, 7.914], [7.403, 6.684, 11.916], [9.766, 10.467, 7.626], [8.929, 0.439, 10.107], [5.57, 8.184, 9.776], [5.067, 2.145, 12.088], [3.669, 1.306, 9.375], [4.37, 2.812, 9.429], [8.582, 5.426, 9.949], [3.003, 5.303, 5.082], [2.064, 6.485, 7.245], [0.006, 8.681, 12.47], [4.711, 6.604, 12.067], [3.106, 5.2, 9.888], [3.1, 7.808, 13.849], [3.913, 1.186, 6.354], [8.558, 6.861, 10.757], [7.322, 4.443, 9.523], [3.85, 9.164, 11.362], [0.59, 4.607, 10.538], [9.46, 9.825, 6.136], [6.033, 5.199, 10.217], [7.665, 1.368, 7.967], [1.809, 9.397, 5.877], [8.133, 7.912, 9.606], [6.841, 5.403, 6.859], [6.835, 9.361, 7.886], [9.823, 7.508, 11.508], [0.542, 3.046, 10.031], [6.793, 7.977, 8.741], [0.389, 10.054, 5.352], [3.007, 0.001, 5.645], [6.802, 2.54, 15.683], [3.948, 2.685, 5.636], [3.278, 3.944, 8.91], [1.074, 7.456, 8.08], [0.328, 6.162, 5.315], [9.141, 1.09, 8.642], [9.542, 6.713, 6.193], [2.859, 0.153, 13.298], [3.537, 4.511, 7.408], [6.244, 4.608, 12.86], [6.439, 10.026, 11.654], [1.951, 3.001, 9.201], [3.166, 1.264, 7.8], [1.465, 8.93, 7.44], [2.659, 0.779, 10.537], [2.13, 6.138, 12.085], [2.218, 7.992, 5.115], [1.284, 9.272, 11.654], [9.439, 0.977, 11.562], [8.254, 5.712, 6.08], [5.065, 0.382, 9.719], [6.946, 0.243, 7.016], [2.637, 10.161, 11.804], [9.778, 8.823, 22.481], [2.774, 2.325, 20.912], [8.023, 4.729, 22.908], [8.027, 0.915, 21.392], [9.773, 2.328, 20.909], [4.525, 0.915, 21.396], [2.917, 9.351, 14.999], [7.63, 1.333, 14.994], [2.775, 7.573, 20.896], [1.026, 9.967, 22.913], [8.116, 1.562, 12.3], [8.029, 9.972, 22.914], [9.777, 5.046, 21.093], [6.277, 8.824, 22.485], [6.275, 10.3, 21.103], [1.028, 6.161, 21.376], [9.608, 9.076, 17.286], [9.838, 1.112, 17.184], [4.523, 9.971, 22.918], [7.941, 9.311, 15.165], [9.781, 7.574, 20.893], [2.777, 3.579, 22.494], [6.276, 3.582, 22.489], [8.024, 2.286, 22.865], [2.777, 2.336, 18.696], [9.775, 3.58, 22.491], [9.778, 10.3, 21.097], [8.014, 1.458, 19.241], [8.098, 0.062, 16.766], [7.986, 5.477, 17.17], [4.528, 2.284, 22.869], [7.664, 3.927, 15.692], [6.004, 7.679, 18.792], [1.026, 0.914, 21.391], [9.842, 2.345, 18.802], [0.988, 6.318, 19.246], [1.026, 7.525, 22.851], [9.948, 7.68, 18.767], [1.027, 4.723, 22.909], [0.884, 4.901, 17.743], [2.633, 5.852, 17.186], [6.227, 6.688, 17.096], [6.276, 5.047, 21.088], [8.029, 7.531, 22.847], [6.272, 2.326, 20.909], [2.778, 5.044, 21.095], [2.799, 7.503, 18.556], [8.027, 6.164, 21.374], [2.832, 0.853, 17.283], [4.528, 4.728, 22.91], [0.994, 1.046, 19.184], [2.776, 8.822, 22.484], [4.337, 3.434, 17.978], [6.48, 1.572, 11.036], [1.022, 2.28, 22.866], [4.485, 6.401, 19.302], [5.35, 3.031, 15.208], [9.525, 3.989, 17.69], [6.278, 7.576, 20.895], [8.023, 6.542, 15.305], [1.126, 8.814, 19.01], [4.557, 1.204, 19.275], [8.069, 6.777, 19.076], [1.105, 3.583, 19.228], [4.53, 7.53, 22.847], [6.755, 9.394, 17.716], [6.121, 2.634, 18.846], [2.776, 10.298, 21.1], [1.235, 0.017, 15.461], [4.331, 8.809, 18.61], [4.527, 6.162, 21.374], [1.026, 10.197, 17.474], [4.448, 3.398, 13.482], [6.545, 1.665, 17.089], [0.105, 8.16, 13.944], [7.55, 5.141, 14.16], [1.883, 3.311, 16.87], [1.924, 1.805, 15.528], [4.705, 10.4, 17.559], [9.457, 7.89, 15.459], [4.768, 9.513, 15.689], [2.259, 8.578, 16.812], [0.158, 2.057, 11.326], [2.887, 3.049, 14.54], [9.572, 10.11, 12.487], [7.777, 10.472, 13.573], [6.378, 8.229, 15.833], [7.002, 4.274, 18.435], [3.571, 4.274, 16.144]]}, "structure_after_r2SCAN": {"cell_angstrom": [10.5, 10.5, 28.0], "elements": "O O Si O Si O Si O O O O Si O Si O O Si O O O O O O Si O O O O Si O O O Si Si Si O O Si O O Si O Si O O Si Si O O Si O Si Si O Si Si O O O O O O O O O O O Si O O Si Si Hf O O Hf O Hf Hf O O O O O O Hf O Hf O O O O O Hf Hf O Hf Hf O O Hf Hf O O Hf Hf Hf O O Hf O Hf O O O O O O Hf Hf O O O Hf O Hf O O O O O O O O O O O O Hf O O O Hf Hf Sc O O Mg O Mg Mg Mg O O O O O Mg Mg O Sc", "tags": "11100011000100101010111111001111011110100100110001010000101110011011010122222211221222221121222212211121121121211122221212121121112111112112112111111111111111111", "positions_angstrom": [[7.415, 3.033, 10.161], [3.76, 5.469, 14.124], [1.7, 5.812, 10.558], [10.055, 2.446, 8.878], [4.059, 4.326, 5.928], [10.076, 6.903, 7.719], [3.323, 6.574, 13.043], [9.666, 6.655, 16.982], [9.13, 8.247, 5.841], [6.52, 6.773, 7.682], [8.006, 0.011, 5.773], [5.19, 9.476, 10.688], [5.602, 4.932, 5.862], [1.937, 6.441, 5.62], [1.294, 7.116, 9.647], [5.473, 0.71, 6.51], [5.883, 5.812, 11.652], [7.048, 4.171, 7.914], [7.261, 6.714, 11.88], [9.766, 10.467, 7.626], [8.93, 0.427, 10.09], [5.556, 8.206, 9.764], [4.947, 2.129, 12.097], [3.634, 1.312, 9.366], [4.336, 2.819, 9.439], [8.527, 5.424, 9.995], [3.003, 5.303, 5.082], [2.064, 6.485, 7.245], [-0.079, 8.721, 12.47], [4.584, 6.69, 11.975], [3.072, 5.213, 9.895], [2.991, 7.947, 13.739], [3.913, 1.186, 6.354], [8.486, 6.866, 10.794], [7.267, 4.466, 9.524], [3.754, 9.199, 11.291], [0.56, 4.609, 10.532], [9.46, 9.825, 6.136], [5.952, 5.262, 10.112], [7.665, 1.368, 7.967], [1.809, 9.397, 5.877], [8.126, 7.905, 9.609], [6.841, 5.403, 6.859], [6.835, 9.361, 7.886], [9.731, 7.496, 11.578], [0.522, 3.05, 10.035], [6.793, 7.977, 8.741], [0.389, 10.054, 5.352], [3.007, 0.001, 5.645], [6.5, 2.671, 15.562], [3.948, 2.685, 5.636], [3.256, 3.961, 8.916], [1.074, 7.456, 8.08], [0.328, 6.162, 5.315], [9.141, 1.09, 8.642], [9.542, 6.713, 6.193], [2.667, 0.256, 13.176], [3.537, 4.511, 7.408], [6.03, 4.623, 12.719], [6.348, 10.052, 11.664], [1.924, 3.031, 9.183], [3.166, 1.264, 7.8], [1.465, 8.93, 7.44], [2.557, 0.784, 10.449], [2.04, 6.15, 12.085], [2.218, 7.992, 5.115], [1.17, 9.269, 11.573], [9.377, 0.993, 11.552], [8.254, 5.712, 6.08], [5.016, 0.39, 9.703], [6.946, 0.243, 7.016], [2.517, 10.176, 11.715], [9.45, 9.047, 22.332], [2.447, 2.55, 20.763], [7.696, 4.954, 22.758], [7.699, 1.14, 21.243], [9.445, 2.552, 20.76], [4.198, 1.14, 21.246], [2.61, 9.49, 14.893], [7.306, 1.452, 14.862], [2.447, 7.798, 20.746], [0.698, 10.192, 22.764], [8.038, 1.591, 12.242], [7.702, 10.196, 22.764], [9.449, 5.27, 20.944], [5.949, 9.049, 22.336], [5.947, 10.524, 20.954], [0.7, 6.385, 21.226], [9.297, 9.288, 17.182], [9.527, 1.326, 17.028], [4.195, 10.195, 22.769], [7.693, 9.427, 15.061], [9.454, 7.798, 20.744], [2.449, 3.803, 22.344], [5.948, 3.806, 22.339], [7.696, 2.51, 22.715], [2.453, 2.542, 18.557], [9.447, 3.804, 22.342], [9.45, 10.524, 20.948], [7.701, 1.651, 19.092], [7.803, 0.23, 16.653], [7.68, 5.664, 17.046], [4.2, 2.508, 22.72], [7.358, 4.051, 15.581], [5.686, 7.858, 18.638], [0.699, 1.139, 21.242], [9.52, 2.553, 18.654], [0.669, 6.524, 19.098], [0.698, 7.749, 22.702], [9.643, 7.884, 18.637], [0.699, 4.948, 22.76], [0.573, 5.106, 17.595], [2.33, 6.047, 17.041], [5.919, 6.876, 16.935], [5.948, 5.271, 20.938], [7.701, 7.756, 22.697], [5.944, 2.551, 20.759], [2.45, 5.268, 20.946], [2.487, 7.705, 18.422], [7.699, 6.389, 21.224], [2.511, 1.054, 17.145], [4.2, 4.952, 22.76], [0.672, 1.263, 19.033], [2.448, 9.046, 22.334], [4.019, 3.628, 17.824], [6.364, 1.621, 11.036], [0.694, 2.505, 22.716], [4.162, 6.603, 19.146], [5.034, 3.13, 15.107], [9.214, 4.204, 17.561], [5.95, 7.801, 20.745], [7.753, 6.674, 15.16], [0.811, 9.027, 18.87], [4.226, 1.415, 19.125], [7.752, 6.964, 18.919], [0.794, 3.798, 19.076], [4.202, 7.755, 22.697], [6.446, 9.565, 17.57], [5.8, 2.829, 18.706], [2.448, 10.523, 20.95], [0.946, 0.217, 15.309], [4.014, 9.004, 18.444], [4.199, 6.387, 21.225], [0.708, 10.406, 17.337], [4.178, 3.466, 13.383], [6.255, 1.829, 16.976], [0.064, 8.27, 13.969], [7.246, 5.256, 14.062], [1.569, 3.516, 16.712], [1.614, 2.017, 15.4], [4.386, 10.609, 17.423], [9.204, 8.012, 15.367], [4.445, 9.716, 15.568], [1.932, 8.76, 16.679], [0.105, 2.07, 11.323], [2.553, 3.251, 14.348], [9.485, 10.136, 12.476], [7.576, 10.549, 13.489], [6.057, 8.43, 15.698], [6.671, 4.465, 18.284], [3.275, 4.479, 16.027]]}, "run_times": ["melt and quench of 2 cells with the learned potential PET-MAD, 64 runs (161 atoms): 1,972 to 5,791 s each on 4 vCPUs (AMD EPYC, Intel Xeon).", "r²SCAN relaxation, 128 runs (161 atoms): 85 to 767 s each on 16 vCPUs (AMD EPYC, Intel Xeon).", "HSE06 single point, 4 runs (161 atoms): 411 to 1,130 s each on 16 vCPUs (AMD EPYC, Intel Xeon)."]}